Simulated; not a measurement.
{"material": "A free film of polar orthorhombic (Pca2₁) ZrO2 with (001) faces, 6 layers of cations thick, in a 1×2 cell, at its crystal's own lattice, with 2 × (OH⁻ added on the polarisation's positive face and H⁺ added on its negative one) in the cell, doped with 1 × (1 La for Zr and 1 F for O) in the cell", "series": ["A free film of polar orthorhombic (Pca2₁) ZrO2 with (001) faces, 6 layers of cations thick, in a 1×2 cell, at its crystal's own lattice, with 2 × (OH⁻ added on the polarisation's positive face and H⁺ added on its negative one) in the cell, doped with 1 × (a dopant's neutral group) in the cell. What changes is the dopant.", "A free film of a compound in the phase polar orthorhombic (Pca2₁) with (001) faces, 6 layers of cations thick, in a 1×2 cell, at its crystal's own lattice, with 2 × (OH⁻ added on the polarisation's positive face and H⁺ added on its negative one) in the cell, doped with 1 × (1 La for the host's cation and 1 F for O) in the cell. What changes is the compound.", "A free film of ZrO2, 6 layers of cations thick, with 4 in each, at its crystal's own lattice, doped with 1 × (1 La for Zr and 1 F for O) in the cell. What changes is the phase and its face."], "method": "Plane-wave PAW DFT in VASP 6.6.1, with static nuclei and a 600 eV cutoff, on a neutral periodic film of Zr23LaO49H4F with 14 Å of vacuum and a dipole correction. It was cut from the crystal's r²SCAN+rVV10 structure (indexed on a cell of 5.273, 5.062 and 5.085 Å at 90.0°, 90.0° and 90.0°), with a face of 5.062 × 10.546 Å at 90.0°. Energies are on a 2×1 k-mesh that is shifted off Γ. Levels are on a 2×1 one with Γ, which can miss a band's edge, and so are HSE06's energies, as differences from r²SCAN+rVV10's. One-shot HSE06 is HSE06's energy and levels on r²SCAN+rVV10's orbitals, without self-consistency. There is no vibrational energy, substrate or electrode. The cell has 24 cation sites, 4 in each layer, so the dopants aren't dilute. At each depth the learned potential PET-MAD, with an electrostatic term of ours, searched their sites and surroundings, from the undoped film's r²SCAN+rVV10 structure. The dopants stay in the named layers of cations, or for an anion beside them, and anything that only balances their charge may lie about a layer further. The middle is only 2 layers under a face's, so it isn't the bulk. It is both central layers, which dopants may share, so the sign of the vacuum's step there can depend on which the search took. The faces' water and hydroxyls start as in the undoped film. Their protons may move, and their O may be replaced or taken, but they weren't otherwise searched again. A vacancy is the undoped film's site that ends empty, so one at an adsorbed water's or hydroxyl's place means that this has filled the vacancy in the lattice. r²SCAN+rVV10 relaxed the lowest few, with every atom free and steps from PET-MAD, and the other functionals' values are single points on the lowest that keeps the phase, or failing that the lowest. For the solution energy the undoped film takes up 1 cation of hexagonal La2O3 and 1 HF and gives off 1 cation of monoclinic ZrO2 and 0.5 H2O, with molecules as free ones at 0 K. By our own mark, a doped film keeps its phase if the bonds of the half of its cations that lie furthest from the dopants are, as vectors, within 0.16 Å of the undoped film's on average.", "known_errors": ["r²SCAN+rVV10's segregation energies, against 4 estimated from annealed surfaces (Y in ZrO2 and Al2O3, Ca in MgO and Mg in Al2O3): 143% off on average (our mark is 50%), and 3 are too large in size; 4 of 4 have the right sign. This missed our marks. Their trends across dopants, and the solution energies, are unchecked.", "The crystals' ionisation energies in HSE06, one-shot or self-consistent, against 9 from photoemission on oxides and GaN: 7% off on average (our mark is 10%), and 3 are too large in size; the changes between them are 71% off (mark 50%), and 24 of 27 go the right way. This missed our marks.", "A search with twice the effort, from another seed, found a lower form, by over 0.05 eV a cell, in 3 of 35 of the dopants' depths that keep their phase. The largest gain was 1.05 eV a cell, or 70% of their mean solution energy.", "With hydrogen on the faces, the levels depend on which of several nearly tied arrangements is lowest. In 33 of our first 94 watered films with several forms, those within 0.1 eV of each other differed by over 0.5 eV in the vacuum's step, and by up to 1.9 eV, or 30% of an ionisation energy.", "In PBEsol, Quantum ESPRESSO's energies for each area differ from VASP's by 1.1% on average, in 82 of our bare films.", "On average over the 319 of our bare ZrO2 films that had both, one-shot HSE06 differs from self-consistent HSE06 by 0.2% in the energy for each area, +0.05 eV (+0.6%) in the ionisation energy and +0.12 eV (+2.4%) in the gap.", "A dopant's own empty level may be further off. One-shot gaps are wider than self-consistent ones by 10% in TiO2, 32% in CeO2, and within 5% of them in our other compounds that had both.", "A doped film often has several nearly tied forms, and which is lowest can change the vacuum's step by 1 eV, or as much as its whole size."], "doubts": ["Some of these results are doubtful; see the notes after them."], "thickness_at_the_crystal's_density_nm": 1.53, "the_polarisation's_positive_face": "bottom", "segregation_energy_eV_per_La": {"about": "The film's energy with the dopants there, over that with them in its middle.", "in the top layer": {"r²SCAN+rVV10": -1.674, "r²SCAN": -1.594, "PBEsol": -1.451, "LDA": -1.502, "one-shot HSE06": -1.648, "methods_agree_on_the_sign": "yes"}, "in the bottom layer": {"r²SCAN+rVV10": -1.292, "r²SCAN": -1.263, "PBEsol": -1.026, "LDA": -0.95, "one-shot HSE06": -1.225, "methods_agree_on_the_sign": "yes"}}, "about_the_edges": "Against the vacuum beside each face. The film's own edges are its last filled and first empty levels, wherever in the film they lie.", "the_undoped_film's_own_edges_eV": {"r²SCAN+rVV10": {"top": {"ionisation_energy": 5.89, "electron_affinity": 1.75}, "bottom": {"ionisation_energy": 6.8, "electron_affinity": 2.66}, "gap": 4.14}, "one-shot HSE06": {"top": {"ionisation_energy": 6.64, "electron_affinity": 1.3}, "bottom": {"ionisation_energy": 7.55, "electron_affinity": 2.22}, "gap": 5.34}}, "about_the_sites": "Coordinations are Hoppe's effective ones, with their weighted bond lengths, and charges are Bader's.", "with_the_dopants": {"in the top layer": {"search": "PET-MAD relaxed 860 starts, of which 0 left the phase, and r²SCAN+rVV10 relaxed 3. Of PET-MAD's starts, 2 came from the forms that like dopants or hosts take. The others ended +0.02 and +0.14 eV from this one.", "r²SCAN+rVV10_change_in_the_bonds_far_from_them_A": 0.01, "that_change_in_each_layer_from_the_top_A": [0.33, 0.18, 0.05, 0.02, 0.01, 0.0], "solution_energy_eV_per_La": {"r²SCAN+rVV10": -2.675, "r²SCAN": -2.593, "PBEsol": -2.472, "LDA": -2.783, "one-shot HSE06": -2.585, "methods_agree_on_the_sign": "yes"}, "change_from_the_undoped_film_in_the_top's_vacuum_over_the_bottom's_eV": {"r²SCAN+rVV10": 0.11, "r²SCAN": 0.11, "PBEsol": 0.13, "LDA": 0.14}, "the_film's_own_edges_eV": {"r²SCAN+rVV10": {"top": {"ionisation_energy": 5.94, "electron_affinity": 1.86}, "bottom": {"ionisation_energy": 6.74, "electron_affinity": 2.66}, "gap": 4.09}, "one-shot HSE06": {"top": {"ionisation_energy": 6.7, "electron_affinity": 1.42}, "bottom": {"ionisation_energy": 7.5, "electron_affinity": 2.22}, "gap": 5.29}}, "r²SCAN+rVV10_sites": [{"what": "La", "depth_under_the_top_layer_A": -0.33, "coordination": 4.8, "bond_A": 2.373, "bader_charge_e": 2.2}, {"what": "F", "depth_under_the_top_layer_A": -1.45, "distances_to_those_before_A": [2.87], "as": "1 F on 2 cations at 2.46 Å, -0.79 e"}]}, "in the middle": {"search": "PET-MAD relaxed 634 starts, of which 34 left the phase, and r²SCAN+rVV10 relaxed 4. Of PET-MAD's starts, 4 came from the forms that like dopants or hosts take. The others ended +0.03, +0.15 and +0.17 eV from this one.", "r²SCAN+rVV10_change_in_the_bonds_far_from_them_A": 0.13, "that_change_in_each_layer_from_the_top_A": [0.58, 0.53, 0.26, 0.06, 0.02, 0.01], "solution_energy_eV_per_La": {"r²SCAN+rVV10": -1.001, "r²SCAN": -0.999, "PBEsol": -1.021, "LDA": -1.28, "one-shot HSE06": -0.937, "methods_agree_on_the_sign": "yes"}, "change_from_the_undoped_film_in_the_top's_vacuum_over_the_bottom's_eV": {"r²SCAN+rVV10": 1.03, "r²SCAN": 1.03, "PBEsol": 1.01, "LDA": 1.03}, "the_film's_own_edges_eV": {"r²SCAN+rVV10": {"top": {"ionisation_energy": 6.94, "electron_affinity": 2.99}, "bottom": {"ionisation_energy": 6.83, "electron_affinity": 2.87}, "gap": 3.95}, "one-shot HSE06": {"top": {"ionisation_energy": 7.7, "electron_affinity": 2.51}, "bottom": {"ionisation_energy": 7.58, "electron_affinity": 2.39}, "gap": 5.19}}, "r²SCAN+rVV10_sites": [{"what": "La", "depth_under_the_top_layer_A": 5.07, "coordination": 6.1, "bond_A": 2.375, "bader_charge_e": 2.15}, {"what": "F", "depth_under_the_top_layer_A": 3.87, "distances_to_those_before_A": [3.2], "as": "1 F on 2 cations at 2.17 Å, -0.81 e"}]}, "in the bottom layer": {"search": "PET-MAD relaxed 952 starts, of which 0 left the phase, and r²SCAN+rVV10 relaxed 3. Of PET-MAD's starts, 1 came from the forms that like dopants or hosts take. The others ended +0.00 and +0.06 eV from this one.", "r²SCAN+rVV10_change_in_the_bonds_far_from_them_A": 0.01, "that_change_in_each_layer_from_the_top_A": [0.0, 0.01, 0.02, 0.05, 0.14, 0.27], "solution_energy_eV_per_La": {"r²SCAN+rVV10": -2.292, "r²SCAN": -2.262, "PBEsol": -2.047, "LDA": -2.23, "one-shot HSE06": -2.162, "methods_agree_on_the_sign": "yes"}, "change_from_the_undoped_film_in_the_top's_vacuum_over_the_bottom's_eV": {"r²SCAN+rVV10": -0.13, "r²SCAN": -0.14, "PBEsol": -0.12, "LDA": -0.12}, "the_film's_own_edges_eV": {"r²SCAN+rVV10": {"top": {"ionisation_energy": 5.74, "electron_affinity": 1.7}, "bottom": {"ionisation_energy": 6.79, "electron_affinity": 2.75}, "gap": 4.05}, "one-shot HSE06": {"top": {"ionisation_energy": 6.49, "electron_affinity": 1.3}, "bottom": {"ionisation_energy": 7.54, "electron_affinity": 2.35}, "gap": 5.19}}, "r²SCAN+rVV10_sites": [{"what": "La", "depth_under_the_top_layer_A": 12.86, "coordination": 5.2, "bond_A": 2.405, "bader_charge_e": 2.19}, {"what": "F", "depth_under_the_top_layer_A": 13.7, "distances_to_those_before_A": [2.64], "as": "1 F on 2 cations at 2.37 Å, -0.80 e"}]}}, "r²SCAN+rVV10_structure_with_the_dopants_in_the_top_layer": {"cell_A": [[5.062, 0.0, 0.0], [0.0, 10.546, 0.0], [0.0, 0.0, 30.6]], "fractional_positions": {"H": "0.5257 0.5666 0.7707; 0.4810 0.1225 0.7685; 0.6824 0.4578 0.2429; 0.3022 0.1867 0.2293", "O": "0.5911 0.6270 0.7496; 0.4418 0.1064 0.7383; 0.5154 0.3779 0.7371; 0.9337 0.1869 0.6807; 0.0725 0.4297 0.6796; 0.9185 0.6765 0.6776; 0.0806 0.9406 0.6731; 0.5573 0.8747 0.6603; 0.4556 0.6117 0.6592; 0.4676 0.1232 0.6558; 0.5445 0.3676 0.6541; 0.0823 0.3156 0.5944; 0.9313 0.0663 0.5943; 0.9257 0.5651 0.5943; 0.0733 0.8143 0.5936; 0.4625 0.6336 0.5754; 0.5451 0.8821 0.5750; 0.5440 0.3835 0.5737; 0.4659 0.1332 0.5736; 0.0810 0.4383 0.5128; 0.9251 0.1866 0.5125; 0.0814 0.9362 0.5115; 0.9326 0.6860 0.5107; 0.5450 0.3685 0.4916; 0.4619 0.1171 0.4914; 0.4652 0.6196 0.4913; 0.5476 0.8681 0.4909; 0.0819 0.3140 0.4328; 0.9242 0.0624 0.4302; 0.9194 0.5619 0.4297; 0.0935 0.8103 0.4296; 0.5372 0.3836 0.4097; 0.4571 0.1303 0.4092; 0.4628 0.6330 0.4067; 0.5561 0.8818 0.4059; 0.8950 0.2013 0.3545; 0.0879 0.9384 0.3517; 0.0759 0.4441 0.3503; 0.9318 0.6900 0.3502; 0.4299 0.1279 0.3277; 0.5289 0.3698 0.3275; 0.5465 0.8765 0.3200; 0.4666 0.6224 0.3196; 0.8674 0.0588 0.2841; 0.0529 0.3090 0.2723; 0.1151 0.8235 0.2677; 0.9214 0.5734 0.2650; 0.5327 0.3987 0.2440; 0.4231 0.1258 0.2420", "F": "0.8229 0.9076 0.7472", "La": "0.2556 0.7675 0.7104", "Zr": "0.7140 0.5035 0.6972; 0.3048 0.2687 0.6970; 0.7490 0.0212 0.6944; 0.7378 0.7333 0.6186; 0.2664 0.4874 0.6152; 0.2731 0.9824 0.6152; 0.7403 0.2352 0.6133; 0.2730 0.7668 0.5328; 0.7346 0.5176 0.5327; 0.7363 0.0149 0.5325; 0.2728 0.2661 0.5322; 0.2653 0.4869 0.4512; 0.7333 0.2319 0.4502; 0.7452 0.7355 0.4494; 0.2705 0.9829 0.4491; 0.2568 0.2672 0.3704; 0.7169 0.5131 0.3677; 0.2960 0.7710 0.3657; 0.7337 0.0247 0.3646; 0.8020 0.7373 0.2916; 0.2293 0.9975 0.2875; 0.2306 0.4710 0.2867; 0.6987 0.2358 0.2849"}}, "notes_on_the_results": {"doubts": ["With the dopants in the middle, the bonds of a face's layer change by 0.58 Å, though the film passes our mark, so the values that count from it include that rearrangement."]}, "run_times": ["a crystal's r²SCAN+rVV10 relaxation in VASP, with steps from PET-MAD, 2 runs (12 atoms): 274 to 1,361 s each on 16 vCPUs (AMD EPYC).", "a search of the faces with the learned potential PET-MAD, 4 runs (36 to 78 atoms): 276 to 700 s each on 16 vCPUs (AMD EPYC, Intel Xeon).", "a film's r²SCAN+rVV10 relaxation in VASP, with steps from PET-MAD, 18 runs (78 atoms): 842 to 3,401 s each on 16 vCPUs (AMD EPYC, Intel Xeon).", "a search of the dopants' sites with the learned potential PET-MAD, 16 runs (78 atoms): 232 to 532 s each on 32 vCPUs (AMD EPYC, Intel Xeon).", "a search of the dopants' sites with the learned potential PET-MAD, 4 runs (78 atoms): 20 to 119 s each on 8 vCPUs (AMD EPYC, Intel Xeon).", "a film's single points in VASP, in r²SCAN+rVV10, r²SCAN, PBEsol and the LDA, with Bader's charges by critic2, 4 runs (78 atoms): 1,843 to 3,666 s each on 16 vCPUs (AMD EPYC).", "a film's one-shot HSE06 single point in VASP, after one in r²SCAN+rVV10, 4 runs (78 atoms): 845 to 1,342 s each on 32 vCPUs (AMD EPYC, Intel Xeon).", "a crystal's single points in VASP, in r²SCAN+rVV10, r²SCAN, PBEsol and the LDA, with Bader's charges by critic2, 2 runs (5 to 24 atoms): 186 to 511 s each on 8 vCPUs (AMD EPYC).", "a crystal's one-shot HSE06 single point in VASP, after one in r²SCAN+rVV10 (24 atoms): 177 s on 16 vCPUs (AMD EPYC).", "a crystal's r²SCAN+rVV10 relaxation in VASP, with steps from PET-MAD (5 atoms): 461 s on 8 vCPUs (AMD EPYC).", "a crystal's one-shot HSE06 single point in VASP, after one in r²SCAN+rVV10, 2 runs (5 to 12 atoms): 155 to 197 s each on 8 vCPUs (AMD EPYC).", "a crystal's single points in VASP, in r²SCAN+rVV10, r²SCAN, PBEsol and the LDA, with Bader's charges by critic2 (12 atoms): 179 s on 16 vCPUs (AMD EPYC).", "a molecule's r²SCAN+rVV10 relaxation in VASP, and its single points in the other functionals, 2 runs (2 to 3 atoms): 457 to 496 s each on 16 vCPUs (AMD EPYC)."]}